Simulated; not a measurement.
{"formula": "W17O47", "space_group": "P2/m", "property": "magnetic ground state among collinear orders", "method": {"name": "r²SCAN+U (U = 3 eV on W)", "program": "dft", "known_error": "On oxides and halides with a U in our tests, it told rightly whether a magnet has a net moment or is an antiferromagnet in 158 of 184, missed measured ordered moments by 0.3 μB on average, and gave an order to 10 of 11 that really have none. Its competing phases and elements may have used one too. Put on one zero, their energies agreed within 0.13 meV per atom in nine of ten, but about one magnetic run in fifty ended in another state."}, "notes": ["The moments are spins alone, and a site's is that within a sphere whose radius is about 0.4 of its atom's shortest bond. That holds only a third to three quarters of a 4d or 5d ion's spin.", "A label such as W1 counts that element's sites, in the structure's order.", "The values with spin–orbit coupling rest on a further run, with no atom moved and the spins started along c. All the others leave it out.", "The polarisation is averaged over about 0.1 eV.", "The magnetic orders were compared without spin–orbit coupling, which is strong on W, and can change which is lowest.", "A U can give moments to a compound with one d electron that really has none, as it does the metal SrVO₃, and VO₂, whose ions really pair."], "caution": "Some of these results are doubtful; see the notes after them.", "structure": {"cell": {"a": 12.416, "b": 3.788, "c": 18.913, "beta": 102.77}, "sites": [["W", "1a", 0, 0, 0], ["W", "2m", 0.0027, 0, 0.1945], ["W", "2m", 0.078, 0, 0.6239], ["W", "2m", 0.2179, 0, 0.4651], ["W", "2m", 0.2592, 0, 0.7844], ["W", "2m", 0.281, 0, 0.9598], ["W", "2m", 0.3061, 0, 0.2881], ["W", "2m", 0.3901, 0, 0.6493], ["W", "2m", 0.4702, 0, 0.1438], ["O", "1b", 0, 0.5, 0], ["O", "2m", 0.0329, 0, 0.106], ["O", "2m", 0.072, 0, 0.4005], ["O", "2m", 0.0933, 0, 0.7329], ["O", "2m", 0.1196, 0, 0.5395], ["O", "2m", 0.1406, 0, 0.2486], ["O", "2m", 0.1611, 0, 0.9984], ["O", "2m", 0.1735, 0, 0.86], ["O", "2m", 0.2427, 0, 0.6753], ["O", "2m", 0.28, 0, 0.388], ["O", "2m", 0.3383, 0, 0.5494], ["O", "2m", 0.3621, 0, 0.1931], ["O", "2m", 0.3729, 0, 0.8818], ["O", "2m", 0.3941, 0, 0.0455], ["O", "2m", 0.4114, 0, 0.7625], ["O", "2m", 0.4627, 0, 0.337], ["O", "2n", 0.0103, 0.5, 0.8044], ["O", "2n", 0.0812, 0.5, 0.6308], ["O", "2n", 0.2147, 0.5, 0.4701], ["O", "2n", 0.2596, 0.5, 0.783], ["O", "2n", 0.2876, 0.5, 0.9563], ["O", "2n", 0.304, 0.5, 0.2854], ["O", "2n", 0.3839, 0.5, 0.6515], ["O", "2n", 0.4792, 0.5, 0.142]], "relaxed_in": "r²SCAN+U (U = 3 eV on W)", "starting_structure": "a calculated one from the Materials Project"}, "values": {"magnetic_order": "ferrimagnetic", "kind_of_order_is_decided_in_this_method": false, "net_moment_μB_per_formula_unit": 1.72, "magnetisation_T": 0.023, "site_moments_μB": {"W1": 0.56, "W2": [0.12, 0.0], "W4": [0.09, -0.09], "W5": [0.21, -0.21], "W6": 0.09, "W7": [0.62, -0.62], "W8": [0.09, -0.09], "W9": [0.11, -0.11], "O1": -0.1, "O2": -0.03, "O6": [0.04, -0.04], "O7": -0.05, "O10": [0.06, -0.06], "O12": [0.05, -0.05], "O16": [0.05, -0.05], "O20": [0.06, -0.06], "O22": [0.11, -0.11]}, "spin_polarisation_at_fermi_level_percent": 7, "with_spin_orbit": {"sizes_of_spin_moments_μB": {"W": {"from": 0.01, "to": 0.56}}, "net_spin_moment_μB_per_formula_unit": 1.44}, "without_it_on_the_same_k_points": {"sizes_of_spin_moments_μB": {"W": {"from": 0.0, "to": 0.59}}, "net_spin_moment_μB_per_formula_unit": 1.48}, "list_of_orders": [{"order": "parallel spins", "energy_meV_per_magnetic_atom": 0}, {"order": "the ground state's order (spins opposed in none of the W1–W1 pairs at 3.79 Å, none of the W7–W7 pairs at 3.79 Å, half of the W1–W7 pairs at 5.91 Å and all of the W7–W7 pairs at 8.40 Å)", "energy_meV_per_magnetic_atom": 1.1}, {"order": "parallel spins with another filling of the orbitals", "energy_meV_per_magnetic_atom": 5.6}, {"order": "spins opposed in all of the W1–W1 pairs at 3.79 Å, all of the W7–W7 pairs at 3.79 Å, all of the W1–W7 pairs at 5.91 Å and all of the W7–W7 pairs at 8.40 Å (0.4 μB on W)", "energy_meV_per_magnetic_atom": 134}]}, "ground_state": {"method": "r²SCAN+U", "program": "dft", "energy_above_hull_meV_per_atom": 0}, "notes_on_the_results": {"notes": ["By their coarse meshes of k-points, the list's energies can be several meV off.", "One compound that might be among its lowest competing phases, W₈O₂₁ (from the Materials Project, space group Pbam, with 116 atoms in its primitive cell), went uncalculated, so the energy above the hull may be too low.", "The magnetic order is undecided, since most of the net moment is that of W spins, alone or in chains or layers, on which the other spins' couplings largely cancel, and no order was obtained that differs only in that these alternate. The values are for the one that ends lowest. Spins are parallel out to 3.79 Å, and opposed in half of the W1–W7 pairs at 5.91 Å and in half at 7.02 Å. That leaves out the W atoms with smaller moments. The pairs that O bridges at over 140° are W–O–W at 3.79 Å (177 to 180°), all parallel.", "This is the lowest state found from 18 collinear starts. The list's distances and energies, per magnetic atom, are from rougher runs with fewer k-points, on the structure relaxed from parallel spins. With the two compared states relaxed and with the full k-points, this state lies 4.8 meV per magnetic atom below parallel spins. The list leaves out further states, from +6.4 up. The atoms that count as magnetic here are 18% of the W.", "The electrons with a U may settle in several states, and this is the lowest that a search found in this cell.", "The ground state's Fermi level lies about 1.3 eV above a gap of about 1.1 eV, with 8 electrons between them for every 64 atoms.", "The crystal comes out as a metal with its U, which suits insulators: a U favours moments, and an order of charges or orbitals that would open a gap can be missed."]}}